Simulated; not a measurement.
{"formula": "Ho3TaO7", "space_group": "C222_1", "property": "band gap", "method": {"name": "HSE06, without phonons or spin–orbit coupling, but for the values that name the coupling", "program": "our DFT code"}, "notes": ["Real 4f levels can lie within the gap, and absorb light below it.", "Coordinates of k are in the reciprocal axes of the conventional cell.", "The remaining notes are on the crystal's structure and ground state.", "Ho is calculated as trivalent, with its 4f electrons held in the core, so their moment and levels are left out. Its PAW file is pslibrary's, regenerated with an added f projector that was set by agreement with VASP.", "The ground state's values with spin–orbit coupling are our DFT code's without it, plus the changes that VASP finds in r²SCAN, since our DFT code can't add it with our PAW files that hold 4f electrons in the core."], "values": {"band_gap_eV": 5.11, "gap_type": "indirect", "valence_top_at": "zone-boundary point k = (0, 1, 0)", "conduction_bottom_at": "Γ", "least_direct_gap_eV": 5.35, "least_direct_gap_at": "zone-boundary point k = (0, 1, 0)", "band_gap_with_spin_orbit_eV": 5.02, "least_direct_gap_with_spin_orbit_eV": 5.25}, "structure": {"cell": {"a": 7.48, "b": 10.425, "c": 7.38}, "sites": [["Ho", "4a", 0.0354, 0, 0], ["Ho", "8c", 0.2322, 0.2679, 0.759], ["Ta", "4a", 0.5019, 0, 0], ["O", "4b", 0, 0.1292, 0.25], ["O", "4b", 0, 0.5699, 0.25], ["O", "4b", 0, 0.8607, 0.25], ["O", "8c", 0.1797, 0.371, 0.0448], ["O", "8c", 0.2063, 0.377, 0.4757]], "relaxed_in": "r²SCAN", "starting_structure": "a calculated one from the Materials Project"}, "ground_state": {"method": "r²SCAN", "program": "our DFT code", "energy_above_hull_meV_per_atom": 0, "band_gap_eV": 4.02, "band_gap_with_spin_orbit_eV": 3.93, "magnetic_order_without_4f_moments": "none"}, "notes_on_the_results": {"notes": ["The gap with spin–orbit coupling is HSE06's, less the 0.09 eV that the coupling takes from the gap in VASP's r²SCAN on this structure. That is only an estimate. The least direct gap with it is estimated in the same way. The coupling can't be added in our DFT code, since our PAW files with 4f electrons in the core are only scalar-relativistic."], "on_the_method": {"known_error": "In our tests on 35 oxides of early transition metals to which it gave over 4 eV, HSE06's gap was always wider than the measured one, mostly an edge of absorption, by 1.0 eV on average."}}, "run_times": {"this_property": ["Our DFT code, HSE06 single point with band energies (22 atoms, 3×3×3 k-mesh, bands at 5 k-points): 2.5 min on 16 vCPUs (AMD EPYC)."]}}